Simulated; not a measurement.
{"material": "I4/mcm W₅Si₃(100) on P4/mmm BaNb₇O₉(001)", "family": "joints between two conductors", "design": {"substrate": "BaNb7O9", "film": "W5Si3", "fit": 1}, "method": "One abrupt interface between two stoichiometric slabs in vacuum, at 0 K, with the film strained to the substrate. Indices are on the axes of each space group's standard setting. Each crystal was relaxed beforehand in r²SCAN+rVV10 in VASP. The learned potential PET-MAD ranked its faces and endings, and with D3 chose the arrangement, and but for magnetic metals and some other magnets set the film's thinning and inner displacements and each slab's far face, which DFT holds as they are. r²SCAN+rVV10 in our DFT code (PAW, 480 eV, dipole correction) relaxed up to 6 Å on each side of the interface, and the same atoms of each slab alone, for up to three pairs of endings. The values are those of the pair with the highest work of separation less the cost of its two cuts, which is the potential's less what the bare slabs gain in DFT.", "check_against_measurements": {"summary": "The works were compared with published values for 30 pairs. The 6 pairs of solid elements, whose values rest on estimated surface energies, were 0.27 J/m² off (root mean square), but the 24 of a metal on a carbide, nitride or boride, mostly measured as liquid drops and then raised by 28% (the median by which the solid metals' calculated surface energies exceed their liquids' measured surface tensions), were 1.3 J/m² too high on average, and their differences hardly beat predicting none (1.15 against 1.26 J/m²). The work functions of 41 faces, nearly all of elements, were 0.31 eV off, and 0.11 eV too low on average. Works between other compounds, and the distance, are unchecked. About a fifth of the library was added after this comparison: most of its magnets, ordered alloys and semimetals, every crystal of over 24 atoms, and those with Pr, Nd or a noble gas.", "properties": {"work of separation": {"bar": "missed, with an error in a change of 1.18 J/m², against a bar of 0.45 and 1.44 for predicting no change", "least_change_taken_as_resolved": "1.45 J/m²"}, "contact potential": {"bar": "missed, with an error in a change of 0.41 eV, against a bar of 0.30 and 0.82 for predicting no change", "least_change_taken_as_resolved": "0.45 eV"}}}, "warnings": ["Nothing tests how far the two crystals would react in time, or whether this interface could be grown. Other faces, endings or oxygen contents can give very different values."], "substrate": {"formula": "BaNb7O9", "space_group": "P4/mmm", "lattice_lengths_A": [4.191, 4.191, 12.408], "face": "(001)", "cells_in_the_ending": 1, "outer_planes_before_relaxing": "BaO, NbO₂ at 2.0 Å", "on_the_relaxed_bare_face": "each element's outermost atom lies at a depth of 0.0 Å for O, 0.1 Å for Ba and 2.0 Å for Nb", "bare_work_function_eV": 1.22}, "film": {"formula": "W5Si3", "space_group": "I4/mcm", "lattice_lengths_A": [9.595, 9.595, 4.925], "face": "(100)", "cells_in_the_ending": 1, "outer_planes_before_relaxing": "W₂, Si₂ at 1.0 Å, W₂ at 1.9 Å, W₂Si₂ at 2.7 Å", "on_the_relaxed_bare_face": "each element's outermost atom lies at a depth of 0.0 Å for W and 0.5 Å for Si", "note": "The lattice lengths are the unstrained crystal's, and the bare levels the strained film's.", "bare_work_function_eV": 4.5}, "fit": "2 cells of W₅Si₃(100) on 5 of BaNb₇O₉(001), with [001] along [120], in 87.8 Å² and 181 atoms; the film is strained by −2.3% and −4.9% in the plane and +3.0% along its normal", "values": {"work_of_separation_J_per_m2": 1.55, "shortest_distance_across_A": 1.95, "contact_potential_eV": 3.27}, "standard_errors": {"contact_potential_eV": 0.9, "shortest_distance_across_A": 0.09}, "definitions": {"work_of_separation_J_per_m2": "The energy to part the interface into two relaxed slabs, with the film still strained.", "shortest_distance_across_A": "The shortest distance between an atom of the substrate and one of the film.", "contact_potential_eV": "The film's work function less the substrate's, on the bare faces that join.", "standard_errors": "Rough allowances for tied endings, a field in a slab, charge in r²SCAN's bands or a semimetal's gap on the k-mesh. They aren't statistical, and leave out the method's own error."}, "search": ["the learned potential PET-MAD, with D3's dispersion, relaxed 32 placings of 2 pairs of endings, and has a work of separation of 1.59 J/m² for this one", "BaNb₇O₉ ends, before relaxing and in one cell of its face, in BaO, NbO₂ at 2.0 Å", "W₅Si₃ ends, before relaxing and in one cell of its face, in W₂, Si₂ at 1.0 Å, W₂ at 1.9 Å, W₂Si₂ at 2.7 Å"], "other_endings": ["in the same DFT with BaNb₇O₉ ending in NbO₂, Nb₂O at 2.1 Å, which ranks 0.01 J/m² behind: contact potential +1.47 eV and work of separation 1.54 J/m², with a bare work function of 3.03 eV for BaNb₇O₉ and W–O nearest across (its joined cell's furthest atom, of W, moved 0.32 Å)", "another pair of endings ties with the first, in this ranking or in the potential's alone, so its values could have come first"], "bonding": "shortest distance across 1.95 Å (W–O, the film's atom first); contacts within 1.17 times their covalent radii and 0.7 Å of both atoms' shortest: W–O 4.6 per nm² at 1.95–2.23 Å, Si–Ba 5.7 per nm² at 3.24–3.77 Å, W–Ba 2.3 per nm² at 4.05–4.22 Å", "structure": {"cell_A": [[4.191, 8.382, 0.0], [-8.382, 4.191, 0.0], [0.0, 0.0, 40.32]], "symbols": "O O Nb Nb Nb O Nb O O O Nb Nb Nb O O Ba O O O Nb Nb Nb O Nb O O O Nb Nb Nb O O Ba O O O Nb Nb Nb O Nb O O O Nb Nb Nb O O Ba O O O Nb Nb Nb O Nb O O O Nb Nb Nb O O Ba O O O Nb Nb Nb O Nb O O O Nb Nb Nb O O Ba O W W Si Si W W W W Si Si W W Si Si W W W W Si Si W W W W Si Si W W Si Si W W W W Si Si W W W W Si Si W W Si Si W W W W Si Si W W W W Si Si W W Si Si W W W W Si Si W W W W Si Si W W Si Si W W W W Si Si W W W W Si Si W W Si Si W W", "substrate_atoms": 85, "positions_from_the_learned_potential_A": [[-4.2, 6.29, 6.51], [-2.11, 4.2, 6.51], [-2.1, 6.3, 6.64], [-4.2, 6.29, 8.54], [-2.1, 4.18, 8.54], [-4.19, 4.19, 8.7], [-2.1, 6.29, 10.76], [-4.2, 6.29, 10.73], [-2.11, 4.2, 10.73], [-4.19, 4.19, 12.79], [-4.19, 6.29, 12.87], [-2.08, 4.22, 12.86], [-2.07, 6.33, 14.87], [-4.2, 6.29, 14.95], [-2.0, 4.21, 14.94], [-4.0, 4.17, 16.55], [-2.29, 6.48, 17.16], [-4.2, 10.48, 6.51], [-2.11, 8.39, 6.51], [-2.1, 10.49, 6.64], [-4.2, 10.48, 8.54], [-2.1, 8.37, 8.54], [-4.19, 8.39, 8.7], [-2.1, 10.48, 10.76], [-4.2, 10.48, 10.73], [-2.11, 8.39, 10.73], [-4.2, 8.38, 12.78], [-4.15, 10.48, 12.86], [-2.1, 8.4, 12.88], [-2.09, 10.47, 14.84], [-4.21, 10.51, 14.94], [-2.1, 8.41, 15.0], [-4.43, 8.42, 16.56], [-2.15, 10.47, 17.47], [-0.01, 2.1, 6.51], [-6.3, 4.2, 6.51], [-6.29, 6.3, 6.64], [-0.01, 2.1, 8.54], [-6.29, 4.18, 8.54], [-0.0, 0.0, 8.7], [-6.29, 6.29, 10.76], [-0.0, 2.1, 10.73], [-6.3, 4.2, 10.73], [-8.38, 4.19, 12.77], [0.02, 2.1, 12.85], [-6.29, 4.16, 12.88], [-6.32, 6.26, 14.86], [0.03, 2.03, 14.95], [-6.29, 4.16, 14.99], [4.1, 8.29, 16.88], [-6.21, 6.11, 17.16], [-0.01, 6.29, 6.51], [2.08, 4.2, 6.51], [2.09, 6.3, 6.64], [-0.01, 6.29, 8.54], [-6.29, 8.37, 8.54], [-0.0, 4.19, 8.7], [2.09, 6.29, 10.76], [-0.0, 6.29, 10.73], [2.09, 4.2, 10.73], [-0.0, 4.2, 12.76], [-0.04, 6.3, 12.85], [-6.3, 8.34, 12.85], [2.02, 6.3, 14.86], [-0.03, 6.36, 14.96], [1.99, 4.19, 14.93], [-0.14, 3.92, 17.79], [2.07, 6.4, 16.82], [-0.01, 10.48, 6.51], [2.08, 8.39, 6.51], [-2.1, 2.11, 6.64], [-4.2, 2.1, 8.54], [2.09, 8.37, 8.54], [-0.0, 8.39, 8.7], [-2.1, 2.1, 10.76], [-0.0, 10.48, 10.73], [2.09, 8.39, 10.73], [-0.01, 8.39, 12.77], [-0.05, 10.48, 12.87], [2.1, 8.37, 12.84], [-2.01, 2.1, 14.86], [0.03, 10.44, 14.97], [2.1, 8.4, 14.92], [0.16, 8.39, 16.96], [-1.93, 2.13, 16.87], [-4.28, 7.6, 33.81], [-2.11, 9.13, 33.81], [-4.3, 10.22, 33.14], [-2.1, 6.5, 33.13], [-0.43, 8.29, 32.09], [-5.98, 8.44, 32.09], [-2.15, 10.46, 31.36], [-3.2, 8.36, 31.36], [2.04, 8.36, 31.74], [0.99, 6.27, 31.75], [-5.03, 10.58, 30.67], [-1.38, 6.14, 30.67], [-1.24, 8.69, 29.72], [-5.17, 8.03, 29.72], [0.93, 7.6, 29.3], [1.04, 4.93, 29.31], [-3.09, 7.0, 28.69], [-3.32, 9.73, 28.69], [-0.96, 5.93, 28.17], [2.93, 6.6, 28.17], [-5.61, 8.25, 27.29], [-0.8, 8.47, 27.28], [0.98, 6.26, 26.51], [2.03, 8.36, 26.51], [-3.21, 8.36, 26.51], [-2.16, 10.46, 26.51], [-1.85, 6.38, 25.74], [-4.56, 10.35, 25.74], [1.88, 4.51, 24.85], [0.1, 8.02, 24.87], [-4.36, 7.63, 24.33], [-2.04, 9.1, 24.33], [2.1, 7.02, 23.73], [-0.12, 5.51, 23.73], [-4.12, 10.13, 23.29], [-2.28, 6.58, 23.29], [-0.32, 8.23, 22.38], [-6.05, 8.49, 22.35], [-2.16, 10.46, 21.68], [-3.18, 8.35, 21.7], [2.03, 8.36, 21.26], [1.0, 6.26, 21.32], [-4.92, 10.54, 20.9], [-3.58, 2.0, 20.9], [-1.09, 8.58, 20.0], [-7.42, 3.96, 20.0], [-5.33, 2.89, 19.16], [-3.17, 9.67, 19.16], [-6.38, 3.41, 33.81], [-4.21, 4.94, 33.81], [-6.39, 6.03, 33.14], [-4.2, 2.31, 33.13], [-2.52, 4.09, 32.09], [-8.07, 4.25, 32.09], [-4.25, 6.27, 31.36], [-5.3, 4.17, 31.36], [-0.06, 4.17, 31.74], [-1.11, 2.07, 31.75], [-7.12, 6.39, 30.67], [-3.48, 1.95, 30.67], [-3.34, 4.5, 29.72], [-7.26, 3.84, 29.72], [-1.16, 3.41, 29.3], [-1.05, 0.74, 29.31], [-5.19, 2.81, 28.69], [-5.41, 5.54, 28.69], [-3.05, 1.74, 28.17], [0.83, 2.41, 28.17], [-7.71, 4.06, 27.29], [-2.9, 4.28, 27.28], [-1.11, 2.07, 26.51], [-0.06, 4.17, 26.51], [-5.3, 4.17, 26.51], [-4.25, 6.27, 26.51], [-3.94, 2.18, 25.74], [-6.66, 6.16, 25.74], [-0.22, 0.32, 24.87], [-2.0, 3.83, 24.86], [-6.46, 3.44, 24.33], [-4.14, 4.9, 24.33], [-0.0, 2.83, 23.73], [-2.22, 1.32, 23.73], [-6.22, 5.95, 23.29], [-4.38, 2.4, 23.29], [-2.45, 4.05, 22.35], [-8.18, 4.3, 22.38], [-4.25, 6.27, 21.68], [-5.32, 4.19, 21.7], [-0.06, 4.17, 21.35], [-1.11, 2.07, 21.32], [-7.02, 6.39, 20.9], [-1.47, 6.14, 20.91], [-3.35, 4.46, 19.91], [-5.15, 8.08, 19.91], [-2.95, 6.88, 18.93], [-5.53, 5.67, 18.93]], "relaxed_positions_A": [[-4.2, 6.29, 6.51], [-2.11, 4.2, 6.51], [-2.1, 6.3, 6.64], [-4.2, 6.29, 8.54], [-2.1, 4.18, 8.54], [-4.19, 4.19, 8.7], [-2.1, 6.29, 10.76], [-4.2, 6.29, 10.73], [-2.11, 4.2, 10.73], [-4.19, 4.19, 12.82], [-4.2, 6.29, 12.86], [-2.09, 4.21, 12.84], [-2.08, 6.31, 14.85], [-4.2, 6.29, 14.93], [-2.02, 4.21, 14.92], [-4.01, 4.15, 16.55], [-2.26, 6.45, 17.14], [-4.2, 10.48, 6.51], [-2.11, 8.39, 6.51], [-2.1, 10.49, 6.64], [-4.2, 10.48, 8.54], [-2.1, 8.37, 8.54], [-4.19, 8.39, 8.7], [-2.1, 10.48, 10.76], [-4.2, 10.48, 10.73], [-2.11, 8.39, 10.73], [-4.2, 8.38, 12.82], [-4.18, 10.48, 12.85], [-2.1, 8.4, 12.87], [-2.1, 10.47, 14.85], [-4.21, 10.52, 14.93], [-2.1, 8.4, 14.97], [-4.41, 8.44, 16.56], [-2.12, 10.47, 17.38], [-0.01, 2.1, 6.51], [-6.3, 4.2, 6.51], [-6.29, 6.3, 6.64], [-0.01, 2.1, 8.54], [-6.29, 4.18, 8.54], [-0.0, 0.0, 8.7], [-6.29, 6.29, 10.76], [-0.0, 2.1, 10.73], [-6.3, 4.2, 10.73], [-8.38, 4.19, 12.79], [0.01, 2.09, 12.84], [-6.29, 4.18, 12.87], [-6.32, 6.26, 14.84], [0.02, 2.06, 14.93], [-6.29, 4.17, 14.97], [4.07, 8.33, 16.91], [-6.19, 6.15, 17.14], [-0.01, 6.29, 6.51], [2.08, 4.2, 6.51], [2.09, 6.3, 6.64], [-0.01, 6.29, 8.54], [-6.29, 8.37, 8.54], [-0.0, 4.19, 8.7], [2.09, 6.29, 10.76], [-0.0, 6.29, 10.73], [2.09, 4.2, 10.73], [-0.01, 4.19, 12.77], [-0.02, 6.3, 12.83], [-6.3, 8.37, 12.84], [2.02, 6.3, 14.85], [-0.03, 6.34, 14.93], [2.0, 4.19, 14.91], [-0.1, 3.96, 17.57], [2.04, 6.37, 16.83], [-0.01, 10.48, 6.51], [2.08, 8.39, 6.51], [-2.1, 2.11, 6.64], [-4.2, 2.1, 8.54], [2.09, 8.37, 8.54], [-0.0, 8.39, 8.7], [-2.1, 2.1, 10.76], [-0.0, 10.48, 10.73], [2.09, 8.39, 10.73], [-0.01, 8.39, 12.79], [-0.02, 10.48, 12.86], [2.09, 8.38, 12.82], [-2.03, 2.09, 14.85], [0.02, 10.44, 14.95], [2.09, 8.39, 14.91], [0.11, 8.35, 16.94], [-1.93, 2.11, 16.85], [-4.25, 7.62, 33.84], [-2.08, 9.15, 33.83], [-4.27, 10.24, 33.16], [-2.07, 6.52, 33.16], [-0.4, 8.3, 32.11], [-5.94, 8.45, 32.12], [-2.12, 10.47, 31.38], [-3.17, 8.38, 31.38], [2.07, 8.37, 31.77], [1.02, 6.28, 31.77], [-4.99, 10.6, 30.7], [-1.35, 6.16, 30.69], [-1.21, 8.71, 29.74], [-5.13, 8.05, 29.75], [0.96, 7.62, 29.33], [1.07, 4.94, 29.33], [-3.06, 7.01, 28.71], [-3.28, 9.74, 28.72], [-0.93, 5.94, 28.19], [2.96, 6.61, 28.19], [-5.58, 8.27, 27.31], [-0.77, 8.49, 27.3], [1.01, 6.28, 26.53], [2.07, 8.37, 26.53], [-3.18, 8.38, 26.53], [-2.13, 10.47, 26.53], [-1.82, 6.39, 25.76], [-4.53, 10.36, 25.76], [1.9, 4.53, 24.87], [0.15, 8.03, 24.89], [-4.35, 7.66, 24.32], [-1.99, 9.09, 24.33], [2.15, 7.02, 23.75], [-0.11, 5.53, 23.73], [-4.07, 10.11, 23.28], [-2.27, 6.61, 23.29], [-0.31, 8.26, 22.39], [-6.02, 8.49, 22.33], [-2.12, 10.47, 21.63], [-3.12, 8.35, 21.63], [2.06, 8.38, 21.35], [1.01, 6.28, 21.34], [-4.9, 10.55, 20.9], [-3.54, 2.02, 20.9], [-1.03, 8.58, 19.96], [-7.41, 3.98, 19.95], [-5.29, 2.88, 19.17], [-3.16, 9.69, 19.19], [-6.35, 3.42, 33.84], [-4.18, 4.96, 33.83], [-6.36, 6.04, 33.16], [-4.17, 2.33, 33.16], [-2.49, 4.11, 32.11], [-8.04, 4.26, 32.12], [-4.22, 6.28, 31.38], [-5.27, 4.19, 31.38], [-0.03, 4.18, 31.77], [-1.08, 2.09, 31.77], [-7.09, 6.41, 30.7], [-3.44, 1.97, 30.69], [-3.31, 4.51, 29.74], [-7.23, 3.85, 29.75], [-1.13, 3.43, 29.33], [-1.02, 0.75, 29.33], [-5.16, 2.82, 28.71], [-5.38, 5.55, 28.72], [-3.02, 1.75, 28.19], [0.86, 2.42, 28.19], [-7.67, 4.08, 27.31], [-2.87, 4.29, 27.3], [-1.08, 2.09, 26.53], [-0.03, 4.18, 26.53], [-5.27, 4.18, 26.53], [-4.22, 6.28, 26.53], [-3.91, 2.2, 25.76], [-6.63, 6.17, 25.76], [-0.21, 0.34, 24.89], [-1.96, 3.84, 24.87], [-6.46, 3.47, 24.33], [-4.09, 4.91, 24.32], [0.05, 2.84, 23.73], [-2.21, 1.35, 23.75], [-6.17, 5.95, 23.29], [-4.37, 2.45, 23.28], [-2.43, 4.07, 22.33], [-8.13, 4.3, 22.38], [-4.22, 6.28, 21.63], [-5.32, 4.21, 21.63], [-0.03, 4.19, 21.33], [-1.07, 2.09, 21.34], [-6.99, 6.38, 20.88], [-1.46, 6.18, 20.89], [-3.33, 4.45, 19.89], [-5.11, 8.11, 19.89], [-2.95, 6.88, 18.9], [-5.49, 5.69, 18.9]], "largest_force_eV_per_A": 0.066}, "run_times": ["structure search with the learned potential PET-MAD and D3 (181 atoms): 497 s on 16 vCPUs (AMD EPYC).", "r²SCAN+rVV10 relaxation of a slab in our DFT code, 5 runs (85 to 181 atoms): 64 to 618 s each on 16 vCPUs (AMD EPYC, Intel Xeon).", "r²SCAN+rVV10 single point of a slab in our DFT code, 2 runs (181 atoms): 261 to 461 s each on 60 vCPUs (AMD EPYC, Intel Xeon).", "r²SCAN+rVV10 single point of a slab in our DFT code, 3 runs (85 to 96 atoms): 59 to 246 s each on 16 vCPUs (AMD EPYC, Intel Xeon)."]}